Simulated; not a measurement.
{"formula": "MnFe2", "space_group": "Cmcm", "property": "magnetic ordering temperature, exchange couplings and magnons", "method": {"name": "r²SCAN linear response, with a classical Monte Carlo", "program": "The DFT code and UppASD 6.0.2"}, "notes": ["The spins are turned slightly, with all the electrons free to relax, and the energy is mapped on E = −Σ J e·e over pairs of unit vectors, so a positive J favours parallel spins.", "The model leaves out anisotropy, which can hold a collinear order against a small gain.", "The Curie–Weiss temperature is much rougher than an ordering temperature, and can have the wrong sign where couplings compete.", "A coupling's neighbours are the number of such pairs that an atom of its first site has, on average.", "An element's sites are numbered as they come in the structure.", "The remaining notes are on the crystal's structure and ground state.", "r²SCAN puts the magnetic metals Cr, Fe and Co too low in energy beside many of their compounds, so one that has been made can seem unstable, most of all where that element is among its competing phases.", "r²SCAN can give a metal moments that are too large, or that the real one lacks, and can choose the wrong order.", "r²SCAN's large moments on Mn made several metals' volumes over 5% too large in our tests."], "caution": "Some of these results are doubtful; see the notes after them.", "values": {"curie_temperature_K": null, "mean_field_temperature_K": null, "curie_weiss_temperature_K": 786, "model_keeps_the_order": false, "magnon_bandwidth_meV": null, "mean_spins_with_what_they_induce_μB": {"Mn": 3.7, "Fe1": 2.83, "Fe2": 2.83}, "chief_couplings": [{"pair": "Mn–Mn", "distance_Å": 2.52, "neighbours": 2, "J_meV": -71.6}, {"pair": "Fe1–Fe1", "distance_Å": 2.52, "neighbours": 2, "J_meV": 57.0}, {"pair": "Fe1–Fe1", "distance_Å": 2.55, "neighbours": 2, "J_meV": 49.1}, {"pair": "Fe1–Fe1", "distance_Å": 3.58, "neighbours": 4, "J_meV": 18.3}, {"pair": "Fe2–Fe2", "distance_Å": 2.52, "neighbours": 2, "J_meV": 78.8}, {"pair": "Fe2–Fe2", "distance_Å": 2.72, "neighbours": 4, "J_meV": 44.7}, {"pair": "Mn–Fe2", "distance_Å": 2.56, "neighbours": 2, "J_meV": 4.5}, {"pair": "Mn–Fe1", "distance_Å": 2.68, "neighbours": 2, "J_meV": 19.9}, {"pair": "Mn–Fe1", "distance_Å": 2.7, "neighbours": 4, "J_meV": 24.8}, {"pair": "Fe1–Fe2", "distance_Å": 2.71, "neighbours": 2, "J_meV": 43.9}]}, "structure": {"cell": {"a": 2.521, "b": 14.398, "c": 4.323}, "sites": [["Mn", "4c", 0, 0.1174, 0.25], ["Fe", "4c", 0, 0.4533, 0.25], ["Fe", "4c", 0, 0.7871, 0.25]], "relaxed_in": "r²SCAN", "starting_structure": "a calculated one from the Alexandria database"}, "ground_state": {"method": "r²SCAN", "program": "dft", "energy_above_hull_meV_per_atom": 161, "magnetic_order": "ferromagnetic", "kind_of_order_is_decided_in_this_method": false}, "notes_on_the_results": {"notes": ["In this calculation it is a metal.", "All of one atom's couplings add up to: Mn −51.8, Fe1 +416, Fe2 +445 meV. The model fades them out between 12 and 24 Å, and each sum is of the faded ones, though the chief couplings are given whole.", "Cooled in UppASD, the model ends in a spiral or canted state, 38 meV per spin below this order. That gain is 21.8% of the cooled state's energy. In that state the Mn–Mn pairs at 2.52 Å that are parallel in this order have a mean cosine of −0.75, and the Mn–Fe1 pairs at 2.70 Å that are parallel in this order have a mean cosine of +0.35.", "In a classical Monte Carlo (UppASD) the cooled state orders at 895 K, against 1440 K in mean field. Since that state isn't the collinear order that was calculated, neither of its temperatures is given as a value. Couplings from small turns may not hold so far from the calculated order, so they suggest only that turning some spins would lower it.", "The response is on a k-mesh of 1,600 points, with a smearing of 0.1 eV.", "A metal's distant couplings converge slowly. In our test on 142 metals of up to 16 atoms, by the force theorem, a k-mesh 1.5 times as fine, with the couplings faded out by 36 Å, changed the mean-field temperature by a median 1%. It changed those stiffnesses and magnon speeds that we would give as values by a median 3%, and one in ten by over 14%, and it reversed the order's stability against small turns in 9 of the metals.", "The remaining notes are on the crystal's structure and ground state.", "The search of magnetic orders also led to another form, with space group Cmcm and 13.04 Å³ per atom, which is 10 meV per atom lower, and which the energy above the hull doesn't count.", "The magnetic order is undecided, since the lowest states are too close to rank with confidence."]}, "run_times": {"this_property": ["r²SCAN single point (6 atoms, 240 k-points, spin-polarised, light settings): 12 s on 4 vCPUs (AMD EPYC).", "r²SCAN single point with exchange couplings (6 atoms, 1,600 k-points, spin-polarised): 21 min on 8 vCPUs (Intel Xeon).", "UppASD, classical Heisenberg Monte Carlo temperature scan with the model's ground state (6 spins and 13,272 couplings per cell, supercells of some thousands of spins): 39 min on 4 vCPUs (AMD EPYC).", "Together these used 5.4 vCPU-hours."]}}